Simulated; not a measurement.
{"formula": "Hf2FeCo", "space_group": "Fm-3m", "property": "optical response and colour of a metal", "method": {"name": "r²SCAN", "program": "dft", "known_error": "In our tests on 21 metals, its reflectance near 633 nm missed the measured one by 4 percentage points in the median, but by 19 to 28 in copper, TiN and AuAl₂, and in an earlier test by 38 in VN."}, "notes": ["The spectrum is that of independent particles, without local fields or spin–orbit coupling. The free electrons' damping isn't calculated, but taken as 0.1 eV. The transitions between bands are smeared by 0.1 eV, and their lifetimes, which would smooth peaks and dips, are left out.", "A reflectance is a flat surface's at normal incidence, and the colour is that of its mirror reflection in daylight. They and ε are means over polarisations. The film is free-standing and has that mean ε, and the sunlight is AM1.5G. The sphere is far smaller than the wavelength, and a value for a range is a mean over photon energy.", "These are the figures of the magnetic order that is given, and can change much with that order. The plasma energy and colour can be far off if the moments are false.", "The lowest plasmon is taken as the first energy at which ε₁ rises through zero with an ε₂ under 2, or under 5 if that zero is sharp. The strongest peak of energy loss can lie far higher. Over 8 eV ε₁ often grazes zero, so the plasmon can be many eV wide, and another zero could have counted. Its energy hasn't been tested against measurement.", "The remaining notes are on the crystal's structure and ground state.", "r²SCAN puts the magnetic metals Cr, Fe and Co too low in energy beside many of their compounds, so one that has been made can seem unstable, most of all where that element is among its competing phases.", "r²SCAN can give a metal moments that are too large, or that the real one lacks, and can choose the wrong order."], "structure": {"cell": {"a": 6.307}, "sites": [["Hf", "8c", 0.25, 0.25, 0.25], ["Fe", "4a", 0, 0, 0], ["Co", "4b", 0.5, 0.5, 0.5]], "relaxed_in": "r²SCAN", "starting_structure": "a calculated one from the Alexandria database"}, "values": {"unscreened_plasma_energy_of_free_electrons_eV": 4.63, "lowest_plasmon_eV": 18.67, "interband_onset_eV": null, "reflectance_percent": {"450 nm": 49, "550 nm": 51, "633 nm": 46, "650 nm": 45}, "permittivity_at_633_nm": {"ε1": 12, "ε2": 17}, "interband_ε2": {"0.5 eV": 38, "0.75 eV": 15, "1 eV": 15, "1.25 eV": 12, "1.5 eV": 13, "2 eV": 18, "3 eV": 17, "5 eV": 11}, "colour_CIELAB": {"L*": 76, "a*": -2, "b*": 1, "C*": 2}, "sunlight_absorbed_by_an_opaque_piece_percent": 49, "daylight_through_a_10_nm_film_percent": 22, "absorption_of_a_small_sphere_in_water_um2_per_um3": {"400 to 700 nm": 11, "700 to 1350 nm": 7.0}, "mean_interband_ε2_from_800_to_2500_nm": 15}, "ground_state": {"method": "r²SCAN", "program": "dft", "energy_above_hull_meV_per_atom": 24, "magnetic_order": "ferromagnetic"}, "notes_on_the_results": {"notes": ["The mean ε₁ first rises through zero at 1.18 eV, but with an ε₂ of 14 that is too damped to count as a plasmon. The lowest zero that is sharp, or has little loss, is the plasmon at 18.67 eV.", "Up to 8 eV, the mean ε₂ of the transitions between bands has a local peak of 21 at 2.2 eV. It is already over 1 at 0.3 eV, the lowest energy that is looked at, so no onset is given. A clear window, in which it stays under 1 just above the plasmon, is looked for only where the plasmon lies under 5 eV.", "Between 0.5 and 5 eV, a small sphere of it in water absorbs with its most prominent peak at 1.20 eV, where its cross-section for each volume is 8.8 μm² per μm³ and ε is 0.80 + 13i. By 5 eV that cross-section has risen further, to 47. The sphere's plasmon needs ε₁ near −3.5 and a small ε₂."]}, "run_times": {"this_property": ["r²SCAN single point with independent-particle optics (4 atoms, 15×15×15 k-mesh, 84 bands, k·p interpolation between the k-points, spin-polarised): 1.9 min on 4 vCPUs (AMD EPYC)."]}}